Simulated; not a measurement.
{"property": "hyperfine couplings of a paramagnetic defect, as ESR and ENDOR would see them", "host": "4H-SiC", "formula": "SiC", "defect": "Al on a site of Si next to Si on a site of C", "symbol": "Al_Si–Si_C", "charge": 0, "spin_S": "1/2", "lies_on": "the quasi-cubic site of C and the quasi-cubic site of Si", "method": "Every coupling is calculated by DFT, and not measured, in the plane-wave PAW program VASP 6.6.1 (a patched build), with the tensors as in Szász, Hornos, Marsman and Gali (Phys. Rev. B 88, 075202). Each is under its method's name: the screened hybrid HSE06; DD-PBE0, an unscreened hybrid with a share of 1/ε∞ = 0.151 of exact exchange (with ε∞ from r²SCAN in our DFT code); the meta-GGA r²SCAN; or the GGA PBEsol. With less exact exchange a trapped carrier tends to spread further. The cell has 160 sites, on r²SCAN's lattice from our DFT code, with the Γ point alone, a cutoff of 400 eV and the PAW files Al_GW, C and Si_GW. The starting structure and the spin came from an earlier search over sites, shapes and spins, in r²SCAN and HSE06 in our DFT code. HSE06 relaxed it at that spin, aiming at forces under 0.05 eV/Å. Each method was then made self-consistent at that one structure and spin, from HSE06's orbitals. To show the one k-point's error, which is probably smaller in the hybrids, PBEsol was also run on a 2×2×2 Monkhorst–Pack mesh. The contact term includes VASP's perturbative term for the core's polarisation at C, which VASP finds with a GGA's potential in every method. It leaves out the frozen core's polarisation at Al and Si. The calculation is scalar-relativistic, with no spin–orbit coupling, and so has no g shift and no orbital term. It has no vibrations either. Nuclear spins, moments and abundances are from EasySpin's table, after Stone (IAEA INDC(NDS)-0658 and 0650).", "lab_check": "For nuclei other than transition-metal guests' own, the method passed its check against 73 measured couplings of 45 centres: HSE06's median error in a coupling's size was 7%, with 65 within 30%. DD-PBE0's was 7%, r²SCAN's 10% and PBEsol's 19%. HSE06's median error in 16 measured quadrupole couplings' sizes was 8%, and 58 of 71 centres had the point group of their source's model. Signs weren't checked, and many of the measured values were read from abstracts or from others' tables. Another 8 measured centres have no finished calculation.", "known_error": "In tests in HSE06 on a few centres, the largest coupling of the atom with the most spin changed by up to 7% in a cell twice as large (5 centres, in SiC, AlN, Si₃N₄ and HfO₂), by up to 3% with a higher cutoff and finer grids (9 centres), and by under 1% when relaxed further (10). In the first two of those tests, weaker couplings changed by up to 11% and 6%. All of those were at the Γ point. For five more centres in smaller cells of InGaZnO₄, In₂O₃ and ZnO, three of them at a mean-value point, the higher cutoff and finer grids changed none by over 4%. In narrower gaps the spin reaches further, and the errors are larger: for Se⁺ in Si, in PBEsol, 512 sites on a mesh changed the nearest Si's coupling by about 20%, and a weaker one by over a factor of two. Each PAW file was tested on a few small radicals or free ions, against all-electron X2C in PySCF in the same functional, with the coupling's operator by our own code. Each isotope below has VASP's error in a for the worst test with s-like spin, and for the worst with pure p or d spin, whose a comes from polarisation alone, where there was such a test. Those errors are percentages of the all-electron HSE06 value, and a positive one lies on the side away from zero. With p or d spin, much of r²SCAN's and PBEsol's difference from HSE06 in a is this error in the core's treatment, so b and the atoms' spins compare the functionals more fairly. The field gradients weren't tested in that way. Quadrupole couplings of B, Zn, Ga, Ge and In may be somewhat off. Searching 61 defects again, with three times the random moves, found a lower state at 7 of their 183 stable charges (4%).", "definitions": "Couplings are for H = S·A·I, with the state's whole spin S, and include the sign of the isotope's magnetic moment. The isotropic part a is the contact term. The axial part b is half of the dipolar principal value of largest size, so an axial tensor has a + 2b along its axis and a − b across it. At g = 2, 28.0 MHz splits a line by 1 mT. Vzz is the electric field gradient's principal value of largest size, and η is |Vxx − Vyy|/|Vzz|. In the methods other than HSE06, b and Vzz are from the principal values whose axes lie nearest to HSE06's. An atom's spin is the net spin, in electrons, of all the space that is nearer to it than to any other atom, so a vacancy's is shared among its neighbours. The parts by angular momentum are those within its PAW sphere, which misses much of a diffuse orbital and can take in some of a neighbour's. Places are in Å from the defect's middle. They and the axes are in the Cartesian frame of the primitive cell below. A small v is a vacancy.", "notes": ["The quadrupole coupling of Al may be somewhat too small, through its PAW file."], "structure_in_HSE06": {"in_words": "One Al lies 0.55 Å from a 4-fold site of Si, with 3 C at 1.93 Å and 1 Si at 2.36 Å. One Si lies on a 4-fold site of C, with 3 Si at 2.16 to 2.17 Å and 1 Al at 2.36 Å. Those two atoms are 2.36 Å apart.", "atoms_as_element_x_y_z_spin": ["Al 0.00 0.00 -1.18 0.12", "Si 0.00 0.00 1.18 0.41", "C 0.00 -1.92 -1.31 0.06", "C -1.67 0.96 -1.31 0.06", "C 1.67 0.96 -1.30 0.06", "Si 0.00 2.03 1.94 0.02", "Si 1.76 -1.01 1.94 0.02", "Si -1.76 -1.02 1.94 0.02", "C 0.00 0.00 -3.72 0.00"]}, "spin_on_all_atoms_by_element": {"HSE06": {"Al": 0.12, "C": 0.33, "Si": 0.55}, "DD-PBE0": {"Al": 0.12, "C": 0.34, "Si": 0.54}, "r²SCAN": {"Al": 0.12, "C": 0.36, "Si": 0.53}, "PBEsol": {"Al": 0.11, "C": 0.38, "Si": 0.51}, "PBEsol on the mesh": {"Al": 0.11, "C": 0.37, "Si": 0.52}}, "isotopes": {"²⁹Si": {"I": "1/2", "γ/2π_MHz/T": -8.465, "natural_abundance_percent": 4.6832, "tests_on_radicals": {"with s-like spin": {"all_electron_a_in_HSE06_MHz": -416, "VASP's_error_percent": {"HSE06": 1, "r²SCAN": -5, "PBEsol": 2}}, "with pure p spin": {"all_electron_a_in_HSE06_MHz": -145, "VASP's_error_percent": {"HSE06": 3, "r²SCAN": -15, "PBEsol": 8}}, "VASP's_error_in_b_in_HSE06_percent": -1}}, "²⁷Al": {"I": "5/2", "γ/2π_MHz/T": 11.103, "Q_barn": 0.1466, "natural_abundance_percent": 100.0, "tests_on_radicals": {"with s-like spin": {"all_electron_a_in_HSE06_MHz": 640, "VASP's_error_percent": {"HSE06": -1, "r²SCAN": -5, "PBEsol": 0}}, "with pure p spin": {"all_electron_a_in_HSE06_MHz": -118, "VASP's_error_percent": {"HSE06": 4, "r²SCAN": 11, "PBEsol": -4}}, "VASP's_error_in_b_in_HSE06_percent": 0}}, "¹³C": {"I": "1/2", "γ/2π_MHz/T": 10.708, "natural_abundance_percent": 1.07, "tests_on_radicals": {"with s-like spin": {"all_electron_a_in_HSE06_MHz": 288, "VASP's_error_percent": {"HSE06": 1, "r²SCAN": 9, "PBEsol": 5}}, "with pure p spin": {"all_electron_a_in_HSE06_MHz": 83.2, "VASP's_error_percent": {"HSE06": 5, "r²SCAN": 40, "PBEsol": 19}}, "VASP's_error_in_b_in_HSE06_percent": 3}}}, "about_the_shells": "No symmetry was imposed on the runs. The approximate point group has those of the crystal's operations that keep the nearby atoms within 0.07 Å (0.2 Å in a flexible network, if its bonds match), and the main spins and their couplings within 15%, in HSE06 or on a mesh if one was run. Spins and tensors are averaged over it, since the supercell and its k-point often have less symmetry than the defect. Where they split like nuclei by more than that, the group found is too low. A shell is the nuclei of one element that lie about as far from the defect's middle and whose principal values match within about 5% of the largest, by symmetry or by chance. Its values are their mean, and its place, neighbours and axis are those of one of them. Only the defect's own atoms, those with the most spin and the most strongly coupled are given, and none that lies nearly as close to the defect's image in the next cell. The values are for one frozen structure, whose spin can be gathered on fewer atoms than ESR finds. A real centre that hops or tunnels between like distortions shows their average, and one on another of the host's sites may differ.", "approximate_point_group": "C3v", "shells": [{"nucleus": "²⁹Si", "count": 1, "role": "the defect's own and the one with the most spin in HSE06", "place_Å": "0.00 0.00 1.18", "neighbours": "3 Si at 2.16 to 2.17 Å and 1 Al at 2.36 Å", "spin_on_each_atom": {"HSE06": 0.411, "DD-PBE0": 0.394, "r²SCAN": 0.399, "PBEsol": 0.35, "PBEsol on the mesh": 0.363}, "spin_in_its_sphere_in_HSE06": {"s": 0.019, "p": 0.193, "d": 0.002}, "isotropic_a_MHz": {"HSE06": -135, "DD-PBE0": -126, "r²SCAN": -145, "PBEsol": -120, "PBEsol on the mesh": -122}, "axial_b_MHz": {"HSE06": -62.3, "DD-PBE0": -59.9, "r²SCAN": -60.1, "PBEsol": -52.9, "PBEsol on the mesh": -54.9}, "principal_values_in_HSE06_MHz": [-260, -73.0, -73.0], "axis_of_b_in_HSE06": "0.00 0.00 1.00"}, {"nucleus": "²⁷Al", "count": 1, "role": "the defect's own", "place_Å": "0.00 0.00 -1.18", "from_the_nearest_atom_with_the_most_spin_Å": 2.36, "neighbours": "3 C at 1.93 Å and 1 Si at 2.36 Å", "spin_on_each_atom": {"HSE06": 0.123, "DD-PBE0": 0.118, "r²SCAN": 0.115, "PBEsol": 0.106, "PBEsol on the mesh": 0.111}, "spin_in_its_sphere_in_HSE06": {"s": -0.001, "p": 0.041, "d": 0.022}, "isotropic_a_MHz": {"HSE06": -21.3, "DD-PBE0": -16.3, "PBEsol": 0.08, "PBEsol on the mesh": 0.68}, "axial_b_MHz": {"HSE06": 18.1, "DD-PBE0": 17.3, "r²SCAN": 16.9, "PBEsol": 15.2, "PBEsol on the mesh": 15.9}, "principal_values_in_HSE06_MHz": [-39.4, -39.4, 14.8], "axis_of_b_in_HSE06": "0.00 0.00 1.00", "quadrupole_coupling_eQVzz/h_MHz": {"HSE06": 19.4, "DD-PBE0": 18.9, "r²SCAN": 18.2, "PBEsol": 17.7, "PBEsol on the mesh": 17.8}, "η_in_HSE06": 0.0}, {"nucleus": "¹³C", "count": 3, "place_Å": "0.00 -1.92 -1.31", "from_the_nearest_atom_with_the_most_spin_Å": 3.14, "neighbours": "3 Si at 1.85 to 1.87 Å and 1 Al at 1.93 Å", "spin_on_each_atom": {"HSE06": 0.06, "DD-PBE0": 0.06, "r²SCAN": 0.062, "PBEsol": 0.06, "PBEsol on the mesh": 0.062}, "spin_in_its_sphere_in_HSE06": {"s": 0.004, "p": 0.032}, "isotropic_a_MHz": {"HSE06": 22.7, "DD-PBE0": 20.8, "r²SCAN": 26.3, "PBEsol": 17.4, "PBEsol on the mesh": 17.6}, "core's_part_of_a_in_HSE06_MHz": -6.23, "axial_b_MHz": {"HSE06": 6.08, "DD-PBE0": 6.08, "r²SCAN": 6.44, "PBEsol": 5.83, "PBEsol on the mesh": 6.05}, "principal_values_in_HSE06_MHz": [34.8, 16.7, 16.5], "axis_of_b_in_HSE06": "0.00 0.69 0.73"}, {"nucleus": "²⁹Si", "count": 1, "place_Å": "0.00 0.00 4.38", "from_the_nearest_atom_with_the_most_spin_Å": 3.2, "neighbours": "4 C at 1.90 Å", "spin_on_each_atom": {"HSE06": 0.004, "DD-PBE0": 0.004, "r²SCAN": 0.003, "PBEsol": 0.004, "PBEsol on the mesh": 0.004}, "spin_in_its_sphere_in_HSE06": {"s": 0.003, "p": -0.001}, "isotropic_a_MHz": {"HSE06": -24.4, "DD-PBE0": -24.5, "r²SCAN": -24.2, "PBEsol": -23.9, "PBEsol on the mesh": -24.5}, "axial_b_MHz": {"HSE06": -0.32, "DD-PBE0": -0.31, "r²SCAN": -0.26, "PBEsol": -0.32, "PBEsol on the mesh": -0.33}, "principal_values_in_HSE06_MHz": [-25.0, -24.1, -24.1], "axis_of_b_in_HSE06": "0.00 0.00 1.00"}, {"nucleus": "¹³C", "count": 3, "place_Å": "0.00 1.81 3.82", "from_the_nearest_atom_with_the_most_spin_Å": 3.2, "neighbours": "4 Si at 1.87 to 1.90 Å", "spin_on_each_atom": {"HSE06": 0.03, "DD-PBE0": 0.031, "r²SCAN": 0.032, "PBEsol": 0.032, "PBEsol on the mesh": 0.033}, "spin_in_its_sphere_in_HSE06": {"s": 0.002, "p": 0.016}, "isotropic_a_MHz": {"HSE06": 11.9, "DD-PBE0": 11.2, "r²SCAN": 13.9, "PBEsol": 9.94, "PBEsol on the mesh": 10.6}, "core's_part_of_a_in_HSE06_MHz": -3.18, "axial_b_MHz": {"HSE06": 3.15, "DD-PBE0": 3.2, "r²SCAN": 3.38, "PBEsol": 3.23, "PBEsol on the mesh": 3.29}, "principal_values_in_HSE06_MHz": [18.1, 8.88, 8.54], "axis_of_b_in_HSE06": "0.00 0.34 0.94"}, {"nucleus": "²⁹Si", "count": 3, "place_Å": "0.00 -1.84 -3.17", "from_the_nearest_atom_with_the_most_spin_Å": 4.73, "neighbours": "4 C at 1.87 to 1.92 Å", "spin_on_each_atom": {"HSE06": 0.013, "DD-PBE0": 0.014, "r²SCAN": 0.014, "PBEsol": 0.015, "PBEsol on the mesh": 0.015}, "spin_in_its_sphere_in_HSE06": {"s": 0.001, "p": 0.006, "d": 0.002}, "isotropic_a_MHz": {"HSE06": -10.9, "DD-PBE0": -10.9, "r²SCAN": -11.8, "PBEsol": -10.8, "PBEsol on the mesh": -13.2}, "axial_b_MHz": {"HSE06": -2.44, "DD-PBE0": -2.51, "r²SCAN": -2.59, "PBEsol": -2.59, "PBEsol on the mesh": -2.52}, "principal_values_in_HSE06_MHz": [-15.8, -8.54, -8.35], "axis_of_b_in_HSE06": "0.00 -0.22 0.98"}, {"nucleus": "¹³C", "count": 1, "place_Å": "0.00 0.00 -3.72", "from_the_nearest_atom_with_the_most_spin_Å": 4.9, "neighbours": "4 Si at 1.92 to 1.93 Å", "spin_on_each_atom": {"HSE06": 0.002, "DD-PBE0": 0.002, "r²SCAN": 0.002, "PBEsol": 0.002, "PBEsol on the mesh": 0.002}, "spin_in_its_sphere_in_HSE06": {"s": 0.002}, "isotropic_a_MHz": {"HSE06": 11.8, "DD-PBE0": 12.6, "PBEsol": 14.7, "PBEsol on the mesh": 13.5}, "core's_part_of_a_in_HSE06_MHz": 0.35, "axial_b_MHz": {"HSE06": 0.22, "DD-PBE0": 0.21, "r²SCAN": 0.21, "PBEsol": 0.16, "PBEsol on the mesh": 0.2}, "principal_values_in_HSE06_MHz": [12.2, 11.6, 11.6], "axis_of_b_in_HSE06": "0.00 0.00 1.00"}, {"nucleus": "¹³C", "count": 6, "place_Å": "-1.55 -2.68 -3.79", "from_the_nearest_atom_with_the_most_spin_Å": 5.86, "neighbours": "4 Si at 1.87 to 1.89 Å", "spin_on_each_atom": {"HSE06": 0.004, "DD-PBE0": 0.005, "r²SCAN": 0.005, "PBEsol": 0.006, "PBEsol on the mesh": 0.005}, "spin_in_its_sphere_in_HSE06": {"p": 0.002}, "isotropic_a_MHz": {"HSE06": 2.05, "DD-PBE0": 2.04, "r²SCAN": 2.51, "PBEsol": 2.05, "PBEsol on the mesh": 2.04}, "core's_part_of_a_in_HSE06_MHz": -0.39, "axial_b_MHz": {"HSE06": 0.53, "DD-PBE0": 0.56, "r²SCAN": 0.6, "PBEsol": 0.63, "PBEsol on the mesh": 0.6}, "principal_values_in_HSE06_MHz": [3.11, 1.54, 1.49], "axis_of_b_in_HSE06": "0.59 0.31 0.74"}], "agreement_between_methods": {"about": "Each is against HSE06. The overlap is 1 − Σ|s − s′|/Σ(|s| + |s′|) over all atoms, and is 1 where their spins are the same. The counts and the mean are over the shells above that have a principal value of 5 MHz or more in HSE06, and the mean is of the changes' sizes, in the principal value whose axis lies nearest to that of HSE06's largest.", "DD-PBE0": {"overlap_of_the_atoms'_spins": 0.98, "shells_with_the_same_sign_of_a": "7 of 7", "same_strongest_shell": true, "mean_change_in_the_largest_principal_value_percent": 5}, "r²SCAN": {"overlap_of_the_atoms'_spins": 0.97, "shells_with_the_same_sign_of_a": "7 of 7", "same_strongest_shell": true, "mean_change_in_the_largest_principal_value_percent": 10}, "PBEsol": {"overlap_of_the_atoms'_spins": 0.92, "shells_with_the_same_sign_of_a": "6 of 7", "same_strongest_shell": true, "mean_change_in_the_largest_principal_value_percent": 18}}, "host_crystal": {"space_group": "P6_3mc", "primitive_cell_Å": ["3.0779 0.0000 0.0000", "-1.5390 2.6655 0.0000", "0.0000 0.0000 10.0772"], "supercell_matrix": [[0, 4, 0], [2, -1, -1], [-5, -2, 0]], "nearest_image_Å": 12.3}, "run_times": ["a rough start in PBEsol or PBEsol+U, an HSE06 relaxation, and the couplings in HSE06 and then in the three other methods, and in PBEsol on a mesh, in VASP (160 atoms): 2,870 s on 16 vCPUs (Intel Xeon)."]}